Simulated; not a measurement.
{"compound": "Ga(C7H9O2)3", "formula": "C21H27GaO6", "g_per_mol": 445.2, "ligands_with_charges_guessed_from_their_bond_lengths": {"C7H9O2": "CC(=O)C1=C([O-])CCC1, bound by 2 O in the start"}, "crystal": "This packing is hypothetical. The start is the measured structure of Al(C7H9O2)3 (at 293 K, Perdih, 2012, doi:10.1107/S1600536812021848; COD 2234989), with its Al replaced by Ga. A real crystal of the compound, if there is one, may pack or join in another way, which would probably make it less volatile. As it's used here, it's in P2_1/c and is made of molecules, with 4 C21H27GaO6 in a primitive cell.", "method": "Plane-wave PAW DFT in VASP 6.6.1, at 520 eV, without spin–orbit coupling. rev-vdW-DF2 relaxed the crystal, with its cell and in its starting symmetry unless a mode at Γ proved clearly unstable, and the free molecule. r²SCAN-D4, r²SCAN+rVV10 and, in all but the dearest crystals, PBE0-D4 are single points on those structures. The compound is taken to stay this crystal and to evaporate whole: melting, other crystal forms, the loss of a ligand and decomposition weren't calculated, so a value doesn't show that it can be sublimed. Each molecule is in a cube that keeps it over 9 Å from its images, with a dipole correction. The crystal's k-mesh is 2×1×1 for its energies, in a primitive cell of 8.2×15.0×15.5 Å, and repeats over at least 10.5 Å for its relaxation. PBE0's exact exchange is cut off at 7 Å in both phases. No larger or smaller molecule was tried in the vapour. Its vibrations weren't calculated, so it has no vapour pressure, and the crystal's stability is untested.", "known_errors": ["In a check against measurements, rev-vdW-DF2 met our marks for enthalpies and temperatures, but missed our mark for changes between like compounds. They're mostly halides, carbonyls, cyclopentadienyls and β-diketonates, with no amide or alkoxide. Some vibrations, single points and gases' shapes were redone after its first scores.", "On 69 measured crystals the enthalpy's mean error was 13% in rev-vdW-DF2, 13% in r²SCAN-D4, 19% in r²SCAN+rVV10 and 11% in PBE0-D4, with biases of +8%, +3%, +17% and +3%. Part of that is the measurements', as two of one compound differ by 13% on average, in the 39 that have several. In rev-vdW-DF2 the change between 92 like pairs was off by 14 kJ/mol (81% of its mean size), with the right sign in 40 of the 53 changes of 10 kJ/mol or more.", "On 29, the kelvins at which a measured pressure is reached were off by 8%, 12%, 8% and 12%, in that order of methods, and the pressures by a mean 1.0, 1.6, 1.0 and 1.7 powers of ten. For the 16 metal-organics, hypothetical packings included, log10 of the calculated pressure over the measured one averaged +1.2, +1.9, +0.1 and +2.4, and 9 M(acac)3's entropies of sublimation were 12 to 20% too high, which r²SCAN+rVV10's high enthalpies offset.", "Hypothetical packings were off by 24% in 25 enthalpies and 15% in 6 temperatures, in rev-vdW-DF2. The worst temperature, ZrBr4's, was off by -44%.", "A second DFT program, our DFT code, repeated 44 early crystals' static energies on the same structures. It differed by a mean 1.5% in r²SCAN+rVV10, but was always lower in rev-vdW-DF2: by 4 to 7% for compounds with carbon, and by up to 18% for halides.", "In small crystals, 680 eV (six tested) or finer grids (five) moved the static energies by 0.6% at most. Another 3 Å on the least vacuum and the mesh's least repeat (eleven) moved them by up to 0.3%, or 2% in SbI3. A larger cell for the vibrations moved six crystals' entropies by up to 1.6%, and their lowest optical modes by up to 7%, but in 39 whose first cell had forces of over 0.04 eV/Å it moved the entropy by up to 6%, and in 17 of those a low mode by 10 to 58%. ", "For a random 30 early molecules of over 35 atoms, a longer search of the gas's shapes, from another seed, gained at most 0.6 kJ/mol (0.3% of the static energy). "], "spin": {"net_unpaired_electrons": "0", "about": "No other spin of the crystal's own molecule was calculated."}, "sublimation": [{"change": "Ga(C7H9O2)3, crystal → Ga(C7H9O2)3, gas", "static_energy_kJ_per_mol": {"rev-vdW-DF2": 189.4, "r²SCAN-D4": 175.0, "r²SCAN+rVV10": 197.3, "PBE0-D4": 168.9, "range": "28.4 kJ/mol, 16% of their mean size"}, "enthalpy_at_298_K_kJ_per_mol_guessed_as_2RT_less": {"rev-vdW-DF2": 184.5, "r²SCAN-D4": 170.1, "r²SCAN+rVV10": 192.4, "PBE0-D4": 164.0, "range": "28.4 kJ/mol, 16% of their mean size"}}], "parts_of_the_first_static_energy_kJ_per_mol": {"parting_the_rigid_molecules_in_rev-vdW-DF2": 195.8, "their_relaxing_in_the_gas_in_rev-vdW-DF2": -6.4, "the_D4_term_of_r²SCAN-D4": 106.9, "the_D4_term_of_PBE0-D4": 180.2}, "in_rev-vdW-DF2": {"mean_bonds_Å": {"relaxed_crystal": {"Ga–O": 1.987}, "gas": {"Ga–O": 1.985}}, "crystal": {"density_g_per_cm3": 1.556, "short_contacts_between_molecules_Å": {"C···H": 2.5, "O···H": 2.28, "H···H": 2.15}, "space_group": "P2_1/c", "hall_symbol": "-P 2ybc", "cell_Å_and_degrees": [8.19, 15.536, 14.956, 90.0, 92.958, 90.0], "fractional_sites": "Ga 0.1430 0.6713 0.8384; O 0.1098 0.5452 0.8555; O 0.1751 0.7977 0.8223; O 0.0406 0.6618 0.7157; O 0.2411 0.6850 0.9614; O 0.9194 0.6884 0.8793; O 0.3665 0.6514 0.7969; C 0.1608 0.4991 0.9235; C 0.0621 0.8558 0.8227; C 0.1159 0.6503 0.6429; C 0.2782 0.6210 0.0132; C 0.8392 0.7588 0.8660; C 0.3957 0.6392 0.7142; C 0.2466 0.5328 0.9995; C 0.8966 0.8383 0.8356; C 0.2845 0.6355 0.6396; C 0.1272 0.4040 0.9168; C 0.1166 0.9474 0.8126; C 0.0132 0.6551 0.5570; C 0.3629 0.6356 0.1042; C 0.6632 0.7664 0.8903; C 0.5689 0.6300 0.6843; C 0.3122 0.4814 0.0796; C 0.7615 0.9049 0.8373; C 0.3744 0.6200 0.5551; C 0.4260 0.5457 0.1314; C 0.6056 0.8494 0.8428; C 0.5441 0.5882 0.5914; H 0.0198 0.3920 0.8713; H 0.1099 0.3750 0.9827; H 0.2325 0.3715 0.8877; H 0.2477 0.9492 0.8011; H 0.0945 0.9836 0.8745; H 0.0465 0.9809 0.7581; H 0.0156 0.5933 0.5206; H 0.0638 0.7041 0.5128; H 0.8865 0.6713 0.5710; H 0.2728 0.6609 0.1504; H 0.4588 0.6852 0.1007; H 0.6615 0.7722 0.9642; H 0.5897 0.7094 0.8713; H 0.6489 0.5944 0.7327; H 0.6226 0.6955 0.6800; H 0.3804 0.4235 0.0607; H 0.2122 0.4587 0.1205; H 0.7568 0.9483 0.7788; H 0.7779 0.9470 0.8971; H 0.3132 0.5719 0.5104; H 0.3832 0.6796 0.5152; H 0.4306 0.5352 0.2042; H 0.5510 0.5371 0.1095; H 0.5061 0.8815 0.8764; H 0.5574 0.8330 0.7746; H 0.6424 0.6030 0.5464; H 0.5408 0.5176 0.5994"}, "gas": {"Ga(C7H9O2)3": {"search": "The learned potential OrbMol-v2 relaxed 16 shaken starts, with any groups turned, and no other isomer tried. DFT relaxed the shape that it has in the crystal's start, and the potential's lowest. They ended within 0.3 kJ/mol.", "ligand_atoms_at_bonding_distance": "Ga has 6 O", "dipole_D": 0.52, "structure_Å": "Ga 0.030 0.062 -0.050; O -1.633 -1.018 -0.181; O 1.744 1.053 0.085; O 0.864 -1.174 -1.366; O -0.772 1.349 1.228; O -0.612 1.152 -1.575; O 0.598 -1.039 1.503; C -2.698 -0.858 0.525; C 2.150 1.983 -0.707; C 1.427 -2.301 -1.103; C -1.930 1.170 1.741; C 0.118 2.040 -2.138; C 1.155 -2.183 1.365; C -2.870 0.154 1.482; C 1.418 2.465 -1.803; C 1.553 -2.842 0.186; C -3.811 -1.842 0.273; C 3.505 2.565 -0.401; C 1.973 -3.057 -2.285; C -2.490 2.148 2.753; C -0.401 2.837 -3.316; C 1.522 -3.017 2.574; C -4.117 0.382 2.311; C 1.857 3.571 -2.742; C 2.212 -4.161 0.530; C -3.643 1.369 3.404; C 0.872 3.442 -3.928; C 1.756 -4.417 1.986; H -3.534 -2.512 -0.550; H -4.747 -1.317 0.025; H -4.009 -2.438 1.179; H 3.894 2.131 0.527; H 3.446 3.661 -0.302; H 4.208 2.357 -1.225; H 1.416 -3.999 -2.425; H 3.028 -3.331 -2.125; H 1.880 -2.447 -3.192; H -2.853 3.037 2.203; H -1.712 2.493 3.449; H -1.081 3.619 -2.926; H -0.989 2.207 -3.999; H 0.744 -2.964 3.350; H 2.446 -2.594 3.011; H -4.530 -0.543 2.747; H -4.927 0.833 1.704; H 2.905 3.479 -3.069; H 1.762 4.565 -2.262; H 1.921 -4.985 -0.140; H 3.317 -4.085 0.476; H -4.450 2.017 3.774; H -3.253 0.797 4.262; H 0.696 4.398 -4.442; H 1.288 2.737 -4.666; H 2.478 -5.015 2.561; H 0.802 -4.969 1.973"}}}, "run_times": ["r²SCAN single point on a molecule, to choose its spin, in VASP (55 atoms): 92 s on 16 vCPUs (AMD EPYC).", "rev-vdW-DF2 relaxation of a crystal and its cell in VASP (220 atoms): 2,132 s on 32 vCPUs (AMD EPYC).", "single points on a crystal, up to r²SCAN+rVV10, in VASP (220 atoms): 660 s on 32 vCPUs (AMD EPYC).", "single points on a crystal, up to PBE0, in VASP (220 atoms): 3,430 s on 32 vCPUs (AMD EPYC).", "rev-vdW-DF2 single point on a molecule in its crystal's shape, in VASP (55 atoms): 244 s on 16 vCPUs (AMD EPYC).", "a search of a molecule's shapes, with the learned potential OrbMol-v2 (55 atoms): 51 s on 8 vCPUs (Intel Xeon).", "rev-vdW-DF2 relaxation of a molecule in VASP, 2 runs (55 atoms): 1,978 to 3,130 s each on 16 vCPUs (AMD EPYC, Intel Xeon).", "single points on a molecule, up to r²SCAN+rVV10, in VASP (55 atoms): 1,402 s on 16 vCPUs (AMD EPYC).", "single points on a molecule, up to PBE0, in VASP (55 atoms): 1,161 s on 16 vCPUs (AMD EPYC)."]}